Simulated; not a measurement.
{"formula": "Li2CdFeF6", "space_group": "P1", "property": "relaxed structure and formation energy", "method": {"name": "r²SCAN+U (U = 2.5 eV on Fe)", "program": "dft", "known_error": "On oxides and halides with a U in our tests, it missed measured formation enthalpies by 0.03 eV per atom and volumes by 1% on average. Its competing phases and elements may have used any of our builds. Put on one zero, their energies agreed within 0.13 meV per atom in nine of ten, but about one magnetic run in fifty ended in another state."}, "notes": ["The hull is built from a list of measured and predicted phases of these elements, in the same method. Most of those were relaxed by a learned potential and then loosely by DFT, which in a few left the potential's cell as it was.", "The energies of the metals with a U, and of O₂, F₂ and Cl₂, each have a shift that is fitted to measured formation enthalpies.", "In our tests on fluorides of Cr and Co, the method favoured the metal's higher valence by about 0.2 eV per metal atom, which bears on the energy above the hull.", "A label such as Li1 counts that element's sites, in the structure's order.", "The formation energy is relative to bcc Li, hcp Cd, Fe's fitted energy and F₂'s fitted energy.", "Our list of phases has no other structure of this formula, so none was compared.", "In our tests on five chlorides and bromides, the gap in r²SCAN with a U was up to 1.5 eV too narrow. We have tested no fluoride, whose gap may be several eV too narrow.", "r²SCAN+U can choose the wrong magnetic order, or give one to a crystal that really has none."], "caution": "Some of these results are doubtful; see the notes after them.", "values": {"formation_energy_eV_per_atom": -2.744, "energy_above_hull_meV_per_atom": 43, "band_gap_eV": 1.95, "gap_is_direct": false, "least_direct_gap_eV": 2.14, "density_g_per_cm3": 4.37, "volume_Å3_per_atom": 11.26, "magnetic_order": "ferromagnetic", "kind_of_order_is_decided_in_this_method": false, "net_moment_μB_per_formula_unit": 4.0, "dimensions_of_bonding": 3, "is_polar": true, "nearest_neighbours_Å": {"Li–F": 1.9, "Fe–F": 1.99, "Cd–F": 2.17}, "neighbours": {"Li1 and Li2": "6 F at 1.90 to 2.31 Å [LiF₆ octahedron, uneven bonds, angles 75 to 103°]", "Cd": "6 F at 2.17 to 2.31 Å [CdF₆ octahedron, angles 76 to 107°]", "Fe": "6 F at 1.99 to 2.14 Å [FeF₆ octahedron, angles 80 to 104°]", "F1, F3, F4, F5 and F6": "2 Li (1 at 1.90 to 1.94 and 1 at 2.15 to 2.31 Å), 1 Fe at 1.99 to 2.14 Å and 1 Cd at 2.17 to 2.31 Å", "F2": "2 Li at 1.94 and 2.11 Å, 1 Fe at 2.10 Å and 1 Cd at 2.27 Å"}, "shortest_distances_of_other_pairs_Å": {"Li–Fe": 2.97, "Li–Cd": 3.0, "Li–Li": 3.73, "Cd–Fe": 3.74}, "lowest_mixture_of_other_formulas": [{"formula": "LiF", "space_group": "Fm-3m", "share_of_atoms": 0.4, "formation_energy_eV_per_atom": -3.182, "structure_is_from": "the Materials Project"}, {"formula": "CdF2", "space_group": "Fm-3m", "share_of_atoms": 0.3, "formation_energy_eV_per_atom": -2.509, "structure_is_from": "the Materials Project"}, {"formula": "FeF2", "space_group": "P4_2/mnm", "share_of_atoms": 0.3, "formation_energy_eV_per_atom": -2.537, "structure_is_from": "the Materials Project"}], "energy_above_that_mixture_meV_per_atom": 43}, "structure": {"cell": {"a": 5.226, "b": 5.264, "c": 5.559, "alpha": 62.1, "beta": 63.01, "gamma": 60.52}, "sites": [["Li", "1a", 0, 0, 0], ["Li", "1a", 0.4985, 0.5221, 0.4835], ["Cd", "1a", 0.7809, 0.7993, 0.6374], ["Fe", "1a", 0.2883, 0.3081, 0.1146], ["F", "1a", 0.1087, 0.3629, 0.826], ["F", "1a", 0.2074, 0.8929, 0.3007], ["F", "1a", 0.3462, 0.7262, 0.8064], ["F", "1a", 0.568, 0.2417, 0.3067], ["F", "1a", 0.7049, 0.1316, 0.8126], ["F", "1a", 0.8702, 0.6094, 0.3008]], "relaxed_in": "r²SCAN+U (U = 2.5 eV on Fe)", "before_relaxation": {"source": "a calculated one from the Alexandria database", "space_group": "P1", "cell": {"a": 5.325, "b": 5.362, "c": 5.701, "alpha": 62.28, "beta": 63.23, "gamma": 60.43}, "sites": [["Li", "1a", 0, 0, 0], ["Li", "1a", 0.499, 0.5242, 0.4816], ["Cd", "1a", 0.7814, 0.8029, 0.632], ["Fe", "1a", 0.2877, 0.3098, 0.1119], ["F", "1a", 0.0992, 0.368, 0.8327], ["F", "1a", 0.2047, 0.8999, 0.3044], ["F", "1a", 0.3513, 0.7209, 0.8118], ["F", "1a", 0.559, 0.2416, 0.3125], ["F", "1a", 0.6984, 0.1258, 0.82], ["F", "1a", 0.8762, 0.604, 0.3046]]}}, "notes_on_the_results": {"notes": ["DFT reaches this structure both by itself and after a learned potential has taken the relaxation's first steps. No distortion of lower symmetry was looked for, except any that an order of spins or orbitals brings, so the crystal may be unstable against one.", "Another state ties with parallel spins, which are shown by convention.", "The lowest orders that were compared lie within 1 meV per magnetic atom of each other, so in this method the crystal would order only below about 10 K, if at all, unless other pairs of spins couple more strongly.", "Through its 6 F, Li1 shares a face with 1 Cd, edges with 3 Fe, and corners with 6 Li (Li–F–Li 132 to 143°) and 3 Cd. Through its 6 F, Li2 shares a face with 1 Fe, edges with 3 Cd, and corners with 6 Li (Li–F–Li 132 to 143°) and 3 Fe. Through its 6 F, Cd shares a face with 1 Li, edges with 3 Li, and corners with 3 Li and 6 Fe. Through its 6 F, Fe shares a face with 1 Li, edges with 3 Li, and corners with 3 Li and 6 Cd.", "The magnetic order is undecided, since the lowest states are too close to rank with confidence.", "The gap depends on the order: in r²SCAN+U and on the same k-points, another state, with opposed spins and no net moment, has a gap that is 0.09 eV wider.", "Occupations of the d shells' natural orbitals, out of 1 for each spin, with U = 2.5 eV on Fe: Fe, majority 1.00 × 4, 0.99 and minority 1.00, 0.09, 0.06, 0.03 × 2.", "The electrons with a U may settle in several states, and this is the lowest that a search found in this cell.", "The band gap runs from the top of the valence bands at the zone-boundary point k = (0, 0, 0.5) in the minority spin to the bottom of the conduction bands at Γ in the other. The least direct gap within one spin lies at Γ. Here k is in the reciprocal axes of the conventional cell."]}, "run_times": {"relaxation_and_ground_state": ["The learned potential PET-OMat, first guess at the structure, which DFT may not use (10 atoms): 10 s on 4 vCPUs (AMD EPYC).", "r²SCAN+U single point, 14 runs (10 atoms): from 15 s (100 k-points, light settings) to 54 s (100 k-points, spin-polarised) on 4 vCPUs, summing to 8.1 min.", "r²SCAN+U single point, 7 runs (20 atoms, 40 k-points, spin-polarised, light settings): 10 to 20 s each on 16 vCPUs (Intel Xeon), summing to 98 s.", "r²SCAN+U search for the lowest filling of the orbitals, 3 runs (10 atoms, 3×3×3 k-mesh, spin-polarised, light settings): 32 to 67 s each on 4 vCPUs (Intel Xeon), summing to 2.8 min.", "r²SCAN+U relaxation, 5 runs (spin-polarised): from 24 s (10 atoms, 48 k-points, 6 steps) to 79 s (20 atoms, 196 k-points, 2 steps) on 16 vCPUs (Intel Xeon), summing to 4.3 min.", "r²SCAN+U single point with band energies, 2 runs (10 atoms, 392 k-points, spin-polarised): 28 s (bands at 14 k-points) and 77 s (bands at 260 k-points) on 16 vCPUs (Intel Xeon).", "Together these used 2.8 vCPU-hours."]}}